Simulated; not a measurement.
{"formula": "Rb4MnBr7", "space_group": "C2/m", "property": "Bader charges", "method": {"name": "r²SCAN+U+rVV10 (U = 1.7 eV on Mn), with Bader's analysis of the density", "program": "our DFT code", "known_error": "In our tests on over 100 crystals, our DFT code's and VASP's mean charges of an element differed by 0.01 e in the median, and by about 0.3 e at most, in perchlorates, where our DFT code's match a calculation with all the electrons."}, "notes": ["Sites are numbered by element in the order of the structure's list, and are given only where an element's atoms differ by 0.05 e or more.", "A Bader charge is not an oxidation state: in a salt it's usually smaller, and in an alloy it also counts how the atoms share the space.", "Our own script averages the atoms' charges, and gives any maximum of the density on a bond between two like atoms of a non-metal or metalloid to those atoms.", "The remaining notes are on the crystal's structure and ground state.", "In our tests on five chlorides and bromides, the gap in r²SCAN with a U was up to 1.5 eV too narrow.", "r²SCAN+U+rVV10 can choose the wrong magnetic order, or give one to a crystal that really has none."], "values": {"mean_charges_e": {"Rb": 0.85, "Mn": 1.42, "Br": -0.69}, "charges_of_unlike_sites_e": {"Br1": -0.74, "Br2": -0.59, "Br3": -0.65, "Br4": -0.8}, "mean_basin_volumes_Å3": {"Rb": 28.7, "Mn": 10.8, "Br": 39.7}}, "structure": {"cell": {"a": 16.625, "b": 5.481, "c": 11.136, "beta": 121.71}, "sites": [["Rb", "4i", 0.2783, 0, 0.6888], ["Rb", "4i", 0.4259, 0, 0.2313], ["Mn", "2a", 0, 0, 0], ["Br", "2b", 0, 0.5, 0], ["Br", "4i", 0.0697, 0, 0.2579], ["Br", "4i", 0.1636, 0, 0.0322], ["Br", "4i", 0.3585, 0, 0.4626]], "relaxed_in": "r²SCAN+U+rVV10 (U = 1.7 eV on Mn)", "starting_structure": "a calculated one from the Alexandria database"}, "ground_state": {"method": "r²SCAN+U+rVV10", "program": "our DFT code", "energy_above_hull_meV_per_atom": 51, "magnetic_order": "antiferromagnetic"}, "notes_on_the_results": {"notes": ["The basins leave out 7% of the cell, where the density is under 0.001 electrons per bohr³."]}, "run_times": {"this_property": ["Our DFT code, r²SCAN+U+rVV10 single point with Bader charges (24 atoms, 60 k-points, spin-polarised): 2.0 min on 16 vCPUs (Intel Xeon)."]}}